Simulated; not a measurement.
{"formula": "ZnTiV(PO4)3", "space_group": "Cc", "property": "band gap and magnetic moments under pressure", "method": {"name": "r²SCAN+U (U = 1.4 eV on Ti and 1 eV on V), from cells of slightly less and more volume with the shape and atoms relaxed, at 0 K", "program": "dft", "known_error": "In our tests of r²SCAN on nine mostly stiff crystals without moments, the gap's dE/d ln V was on average 1.0 eV from the measured one and its dE/dP 7 meV per GPa, though a soft crystal's error per GPa can be many times that, and those tests say nothing of a magnet's slopes."}, "notes": ["The remaining notes are on the crystal's structure and ground state.", "The crystal's structure is within 0.1 Å of space group R3c.", "In our tests on oxides, the gap in r²SCAN with a U missed measured ones by 0.5 eV on average, and was about as often too wide as too narrow.", "r²SCAN+U can choose the wrong magnetic order, or give one to a crystal that really has none.", "With a U, an order of the d orbitals can distort a crystal far more than it really does."], "caution": "The crystal's structure or ground state is in some doubt; see the notes after the results.", "values": {"gap_slope_with_pressure_meV_per_GPa": -9.5, "gap_slope_with_log_volume_eV": 1.39, "least_direct_gap_slope_with_log_volume_eV": 1.39, "log_moment_slope_with_log_volume": 0.08, "hydrostatic_bulk_modulus_GPa": 145}, "structure": {"cell": {"a": 14.546, "b": 8.54, "c": 8.483, "beta": 124.5}, "sites": [["Zn", "4a", 0, 0.2484, 0], ["Ti", "4a", 0.1471, 0.2502, 0.857], ["V", "4a", 0.3618, 0.2479, 0.6433], ["P", "4a", 0.1075, 0.3984, 0.4582], ["P", "4a", 0.2533, 0.0444, 0.2479], ["P", "4a", 0.4013, 0.3964, 0.0458], ["O", "4a", 0.0188, 0.326, 0.2625], ["O", "4a", 0.0878, 0.4221, 0.9454], ["O", "4a", 0.0973, 0.3431, 0.6213], ["O", "4a", 0.1591, 0.1488, 0.088], ["O", "4a", 0.1949, 0.0608, 0.8143], ["O", "4a", 0.2193, 0.355, 0.5003], ["O", "4a", 0.2865, 0.3482, 0.002], ["O", "4a", 0.3074, 0.0542, 0.6746], ["O", "4a", 0.3446, 0.1489, 0.4075], ["O", "4a", 0.414, 0.339, 0.8928], ["O", "4a", 0.4191, 0.4248, 0.5619], ["O", "4a", 0.4876, 0.3225, 0.2447]], "relaxed_in": "r²SCAN+U (U = 1.4 eV on Ti and 1 eV on V)", "starting_structure": "a calculated one from the Materials Project"}, "ground_state": {"method": "r²SCAN+U", "program": "dft", "energy_above_hull_meV_per_atom": 16, "band_gap_eV": 1.32, "magnetic_order": "ferromagnetic", "kind_of_order_is_decided_in_this_method": false}, "notes_on_the_results": {"notes": ["With 2% less and more volume (steps of 0.02 in ln V), and the shape and atoms relaxed, in the same magnetic order, the pressure changes by +3.05 and −2.76 GPa, which is a bulk modulus of 145 GPa. Each 1% of volume changes a by 0.41%, b by 0.28% and c by 0.41%, and the angles too.", "The r²SCAN+U gap changes by −27 meV when squeezed and by +28 meV when stretched, so dE/d ln V is 1.39 eV and dE/dP is −9.5 meV per GPa.", "The gap stays direct, so the least direct gap has nearly the same slope.", "The integral of the spin density's size, which is 0.12 μB per atom, changes by −0.14% when squeezed and by +0.17% when stretched, so d ln m/d ln V is 0.08. The net moment doesn't change.", "The remaining notes are on the crystal's structure and ground state.", "The crystal's relaxation began in space group R3c with 36 atoms in the primitive cell, and didn't keep that symmetry.", "The magnetic order is undecided, since the lowest states are too close to rank with confidence.", "The gap depends on the order: in r²SCAN+U and on the same k-points, another state, with opposed spins and no net moment, has a gap that is 0.09 eV wider."]}, "run_times": {"this_property": ["r²SCAN+U relaxation in a fixed cell, 7 runs (36 atoms, 105 k-points, spin-polarised): from 88 s (1 step) to 5.2 min (7 steps) on 16 vCPUs (AMD EPYC), summing to 26 min.", "r²SCAN+U single point with band energies, 3 runs (36 atoms, 105 k-points, bands at 33 k-points, spin-polarised): 70 to 82 s each on 16 vCPUs (AMD EPYC), summing to 3.8 min.", "Together these used 8.1 vCPU-hours."]}}